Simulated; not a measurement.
{"formula": "Ba9Ge4O", "space_group": "I4/m", "property": "effective masses", "method": {"name": "r²SCAN without spin–orbit coupling or phonons, as the bare bands' conductivity masses, averaged over each edge's carriers at 300 K", "program": "The DFT code and BoltzTraP2 26.3.1", "known_error": "In our tests against HSE06 with spin–orbit coupling, r²SCAN's mean masses were 8% off for the electrons of 12 semiconductors and 13% off for the holes of nine, which were mostly too light."}, "notes": ["A carrier's mass is the harmonic mean over directions.", "The distance to the next band is the least at one k-point, among the states within 0.1 eV of the edge.", "Coordinates of k are in the reciprocal axes of the conventional cell."], "caution": "The crystal's structure or ground state is in some doubt; see the notes after the results.", "values": {"electron_mass_mₑ": 0.34, "electron_masses_by_direction_mₑ": {"in the ab plane": 0.33, "along c": 0.36}, "electron_density_of_states_mass_mₑ": 0.42, "effective_density_of_conduction_states_at_300_K_per_cm3": 6.7e+18, "conduction_bottom_at": "Γ", "distance_to_the_next_conduction_band_eV": 0.24, "hole_mass_mₑ": 1.1, "hole_masses_by_direction_mₑ": {"in the ab plane": 1.4, "along c": 0.84}, "hole_density_of_states_mass_mₑ": 1.9, "effective_density_of_valence_states_at_300_K_per_cm3": 6.7e+19, "valence_top_at": "near k = (0, 0, 0.42)", "distance_to_the_next_valence_band_eV": 0.06}, "structure": {"cell": {"a": 13.49, "c": 5.592}, "sites": [["Ba", "2a", 0, 0, 0], ["Ba", "8h", 0.1203, 0.3544, 0], ["Ba", "8h", 0.329, 0.6071, 0], ["Ge", "8h", 0.0993, 0.7558, 0], ["O", "2b", 0, 0, 0.5]], "relaxed_in": "r²SCAN", "starting_structure": "a calculated one, made by putting other elements into a structure from the Materials Project or the Crystallography Open Database and relaxing it with the learned potential PET-OMat"}, "ground_state": {"method": "r²SCAN", "program": "dft", "energy_above_hull_meV_per_atom": 31, "magnetic_order": "none"}, "notes_on_the_results": {"notes": ["The remaining notes are on the crystal's structure and ground state.", "In r²SCAN, a gap as narrow as this crystal's is often half the real one, or less."]}, "run_times": {"this_property": ["r²SCAN single point with band energies, 6 runs (14 atoms, 48 k-points): from 6 s (bands at 28 k-points) to 76 s (bands at 320 k-points) on 16 vCPUs, summing to 3.9 min.", "BoltzTraP2, band interpolation and Boltzmann transport (14 atoms, 8 bands, 545 irreducible k-points): 11 s on 4 vCPUs (Intel Xeon).", "Together these used 63 vCPU-minutes."]}}